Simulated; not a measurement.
{"material": "TiIr₃ on diamond(001)", "family": "contacts to diamond", "design": {"semiconductor": "diamond", "face": "(001)", "contact": "TiIr3", "termination": null}, "name": "TiIr₃ on diamond(001)", "semiconductor": "diamond", "semiconductor_face": "(001)", "contact": "TiIr3", "contact_structure": "relaxed from COD 1523588", "contact_space_group": "Pm-3m", "spin": "none, so any magnetic order is left out", "terminating_element": null, "segregated_element": null, "method": "Periodic cells of alternating semiconductor and contact, each with two interfaces and its own orientation of the contact, which takes the strain. The learned potential PET-MAD chose each cell's endings and arrangement. Our DFT code then relaxed all but the semiconductor's middle in r²SCAN (PAW, 480 eV). A barrier joins r²SCAN's Fermi level to the bulk's HSE06 band edges through the electrostatic potential in that middle, with spin–orbit coupling in the valence edge. It and the interface energy are means of the cell's two interfaces. The interface energy is against the bulk semiconductor and the strained contact, whose strain energy is the learned potential's, at the chemical potentials given, which are in the middle of any range that is left free, and against the pure element for any added atoms. That with no reservoir has each cell at the potentials that favour it least, of those that the two crystals allow. A relaxation has settled once its forces are under 0.12 eV/Å and the next step promises under 0.03 eV, or once they are under 0.35 eV/Å and two steps have gained under 0.03 eV.", "check_against_measurements": {"summary": "This method failed its comparison with measurements on such contacts. Against published hole barriers of 38 contacts on bare or terminated diamond, it was 0.62 eV off (root mean square), and 0.31 eV too high on average. The difference between two contacts or terminations was 0.66 eV off, which ties with the 0.67 eV of predicting none. Compounds and interface energies are unchecked. That comparison came before terminated faces were made to keep their order, and a rerun of most of those cases was no better. The calculated gap is 5.30 eV, against a measured 5.47 (as quoted by Baumann and Nemanich, Journal of Applied Physics 83, 2072, 1998). So these values are this method's, and aren't known to be a real contact's.", "properties": {}}, "notes": ["every interface is clean and at 0 K; the search lets the outer 3 to 4 Å of each crystal mix, which for a reactive metal can take up most or all of the contact, as that may be only 11 Å thick", "the search is short and can miss the lowest arrangement, and the barriers have no image lowering or band bending", "the k-mesh is shifted to leave out the zone's centre, so states at a band's very edge aren't sampled; a negative barrier means that the Fermi level lies in the band, and its size is rough", "VASP supplied the band edges' small steps from the k-mesh to the true extrema, and the spin–orbit shift"], "electron_barrier_eV": 4.47, "hole_barrier_eV": 0.82, "hse06_band_gap_eV": 5.3, "interface_energy_J_per_m2": 3.96, "interface_energy_with_no_reservoir_J_per_m2": 4.52, "values_are": "means over the cells", "cells_without_a_result": 0, "barrier_standard_error_eV": 0.1, "barrier_standard_error_is": "from these cells' scatter", "chemical_potentials_against_the_elements_eV": {"C": 0.0, "Ti": -1.57, "Ir": -0.52}, "cells": [{"contact_face": "(100)", "contact_strains_percent": [-1.9, -1.9], "area_angstrom2": 57.1, "formula": "C182Ir40Ti16", "electron_barrier_eV": 4.37, "hole_barrier_eV": 0.93, "interface_energy_J_per_m2": 3.92, "k_mesh": [4, 4, 1], "largest_force_eV_per_angstrom": 0.267, "relaxation_settled": true, "thickest_mixed_layer_angstrom": 0.0, "contact_atoms": 56, "contact_atoms_over_3.6_angstrom_from_the_semiconductors": 38, "structure_from_the_learned_potential": {"lattice_angstrom": [[7.553, 0.0, 0.0], [0.0, 7.553, 0.0], [-2.676, 1.258, 32.212]], "species": ["Ir", "Ir", "Ir", "Ir", "Ir", "Ir", "Ir", "Ir", "Ti", "Ti", "Ti", "Ti", "Ir", "Ir", "Ir", "Ir", "C", "C", "C", "C", "C", "C", "C", "C", "C", "C", "C", "C", "C", "C", "C", "C", "C", "C", "C", "C", "C", "C", "C", "C", "C", "C", "C", "C", "C", "C", "C", "C", "C", "C", "C", "C", "C", "C", "C", "C", "C", "C", "C", "C", "C", "C", "C", "C", "C", "C", "C", "C", "C", "C", "C", "C", "C", "C", "C", "C", "C", "C", "C", "C", "C", "C", "C", "C", "C", "C", "C", "C", "C", "C", "C", "C", "C", "C", "C", "C", "C", "C", "C", "C", "C", "C", "C", "C", "C", "C", "C", "C", "C", "C", "C", "C", "C", "C", "C", "C", "C", "C", "C", "C", "C", "C", "C", "C", "C", "C", "C", "C", "C", "C", "C", "C", "C", "C", "C", "C", "C", "C", "C", "C", "C", "C", "C", "C", "C", "C", "C", "C", "C", "C", "C", "C", "C", "C", "C", "C", "C", "C", "C", "C", "C", "C", "C", "C", "C", "C", "C", "C", "C", "C", "C", "C", "C", "C", "C", "C", "C", "C", "C", "C", "C", "C", "C", "C", "C", "C", "C", "C", "C", "C", "C", "C", "C", "C", "C", "C", "C", "C", "Ir", "Ir", "Ir", "Ir", "Ti", "Ti", "Ti", "Ti", "Ir", "Ir", "Ir", "Ir", "Ir", "Ir", "Ir", "Ir", "Ti", "Ti", "Ti", "Ti", "Ir", "Ir", "Ir", "Ir", "Ir", "Ir", "Ir", "Ir", "Ir", "Ir", "Ir", "Ir", "Ti", "Ti", "Ti", "Ti", "Ir", "Ir", "Ir", "Ir"], "cartesian_positions_angstrom": [[0.076, 3.135, -10.885], [0.077, 6.922, -10.882], [5.743, 5.03, -10.867], [1.992, 5.031, -10.846], [1.967, 1.254, -10.834], [5.744, 1.255, -10.808], [3.858, 3.144, -10.756], [3.859, 6.912, -10.755], [0.159, 5.028, -9.129], [3.834, 5.028, -8.984], [0.068, 1.253, -8.97], [3.887, 1.254, -8.942], [5.801, 3.125, -8.847], [5.801, 6.94, -8.848], [1.912, 3.036, -8.832], [1.916, 7.026, -8.83], [5.944, 5.031, -7.851], [7.543, 2.604, -7.288], [7.545, 7.47, -7.282], [7.338, 5.034, -7.099], [2.964, 7.531, -7.07], [2.961, 2.536, -7.07], [4.667, 2.554, -7.055], [4.666, 7.508, -7.058], [2.96, 5.034, -7.036], [4.818, 5.035, -6.874], [7.555, 1.263, -6.412], [7.525, 3.775, -6.309], [7.524, 6.296, -6.309], [2.627, 1.257, -6.257], [4.968, 1.253, -6.243], [2.635, 3.78, -6.223], [2.63, 6.29, -6.226], [4.948, 6.314, -6.115], [4.943, 3.757, -6.116], [1.288, 1.26, -5.445], [6.281, 1.262, -5.428], [1.277, 6.292, -5.41], [1.278, 3.782, -5.413], [6.279, 6.332, -5.334], [6.275, 3.74, -5.342], [3.784, 1.264, -5.264], [3.771, 6.302, -5.212], [3.771, 3.777, -5.204], [1.263, 2.521, -4.504], [1.264, 0.001, -4.504], [1.264, 5.036, -4.494], [6.3, 2.504, -4.469], [6.3, 0.021, -4.469], [6.296, 5.033, -4.462], [3.772, 2.512, -4.39], [3.771, 0.011, -4.394], [3.77, 5.043, -4.378], [0.0, 0.0, -3.561], [0.0, 2.518, -3.561], [0.0, 5.036, -3.561], [2.518, 0.0, -3.561], [2.518, 2.518, -3.561], [2.518, 5.036, -3.561], [5.036, 0.0, -3.561], [5.036, 2.518, -3.561], [5.036, 5.036, -3.561], [0.0, 1.259, -2.67], [0.0, 3.777, -2.67], [0.0, 6.294, -2.67], [2.518, 1.259, -2.67], [2.518, 3.777, -2.67], [2.518, 6.294, -2.67], [5.036, 1.259, -2.67], [5.036, 3.777, -2.67], [5.036, 6.294, -2.67], [1.259, 6.294, -1.78], [1.259, 1.259, -1.78], [1.259, 3.777, -1.78], [3.777, 6.294, -1.78], [3.777, 1.259, -1.78], [3.777, 3.777, -1.78], [6.294, 6.294, -1.78], [6.294, 1.259, -1.78], [6.294, 3.777, -1.78], [1.259, 7.553, -0.89], [1.259, 2.518, -0.89], [1.259, 5.036, -0.89], [3.777, 7.553, -0.89], [3.777, 2.518, -0.89], [3.777, 5.036, -0.89], [6.294, 7.553, -0.89], [6.294, 2.518, -0.89], [6.294, 5.036, -0.89], [2.518, 5.036, 0.0], [2.518, 0.0, 0.0], [2.518, 2.518, 0.0], [5.036, 5.036, 0.0], [5.036, 0.0, 0.0], [5.036, 2.518, 0.0], [7.553, 5.036, 0.0], [7.553, 0.0, 0.0], [7.553, 2.518, 0.0], [2.518, 6.294, 0.89], [2.518, 1.259, 0.89], [2.518, 3.777, 0.89], [5.036, 6.294, 0.89], [5.036, 1.259, 0.89], [5.036, 3.777, 0.89], [7.553, 6.294, 0.89], [7.553, 1.259, 0.89], [7.553, 3.777, 0.89], [3.777, 3.777, 1.78], [3.777, 6.294, 1.78], [3.777, 1.259, 1.78], [6.294, 3.777, 1.78], [6.294, 6.294, 1.78], [6.294, 1.259, 1.78], [1.259, 3.777, 1.78], [1.259, 6.294, 1.78], [1.259, 1.259, 1.78], [3.777, 5.036, 2.67], [3.777, 7.553, 2.67], [3.777, 2.518, 2.67], [6.294, 5.036, 2.67], [6.294, 7.553, 2.67], [6.294, 2.518, 2.67], [1.259, 5.036, 2.67], [1.259, 7.553, 2.67], [1.259, 2.518, 2.67], [5.036, 2.518, 3.561], [5.036, 5.036, 3.561], [5.036, 0.0, 3.561], [7.553, 2.518, 3.561], [7.553, 5.036, 3.561], [7.553, 0.0, 3.561], [2.518, 2.518, 3.561], [2.518, 5.036, 3.561], [2.518, 0.0, 3.561], [-0.004, 1.256, 4.45], [2.506, 1.256, 4.452], [2.51, 3.78, 4.449], [0.004, 6.294, 4.448], [5.032, 3.78, 4.449], [5.032, 6.294, 4.448], [2.511, 6.295, 4.45], [5.033, 1.256, 4.449], [-0.004, 3.78, 4.449], [3.757, 1.252, 5.326], [3.762, 6.297, 5.329], [6.307, 1.254, 5.334], [6.308, 3.781, 5.332], [3.757, 3.778, 5.324], [6.314, 6.292, 5.327], [1.248, 6.295, 5.358], [1.246, 1.256, 5.356], [1.248, 3.78, 5.354], [3.758, 2.517, 6.199], [6.304, 2.517, 6.206], [3.759, 7.543, 6.214], [6.309, 7.541, 6.219], [3.766, 5.044, 6.209], [6.313, 5.046, 6.224], [1.257, 2.518, 6.251], [1.246, 7.546, 6.267], [1.242, 5.044, 6.264], [5.036, 2.512, 7.022], [5.039, 7.532, 7.041], [5.041, 5.047, 7.05], [2.512, 2.519, 7.134], [2.507, 5.047, 7.139], [2.507, 7.535, 7.148], [7.546, 2.515, 7.151], [-0.009, -0.002, 7.191], [7.548, 5.025, 7.2], [5.044, 3.779, 7.859], [5.04, 1.244, 7.861], [5.029, 6.294, 7.932], [2.535, 1.228, 8.012], [2.537, 3.81, 8.017], [7.532, 3.753, 8.092], [7.533, 1.274, 8.083], [2.532, 6.289, 8.099], [7.529, 6.291, 8.13], [3.873, 3.795, 8.767], [3.864, 1.23, 8.775], [6.172, 3.767, 8.889], [6.175, 1.258, 8.89], [3.843, 6.298, 8.91], [6.189, 6.288, 8.922], [1.289, 3.77, 8.985], [1.29, 1.25, 8.984], [1.26, 6.289, 9.096], [4.024, 2.515, 9.524], [5.822, 2.511, 9.689], [4.15, 4.992, 9.712], [4.16, 0.038, 9.722], [5.846, 5.012, 9.733], [5.852, 0.012, 9.735], [1.483, 2.508, 9.77], [1.273, 4.941, 9.958], [1.278, 0.082, 9.961], [2.888, 2.509, 10.51], [6.904, 4.505, 11.494], [6.903, 0.516, 11.501], [3.018, 0.605, 11.513], [3.018, 4.421, 11.509], [4.928, 6.287, 11.614], [1.194, 6.286, 11.634], [4.986, 2.51, 11.654], [1.114, 2.509, 11.792], [4.961, 0.624, 13.42], [4.96, 4.393, 13.42], [3.072, 6.286, 13.472], [6.85, 6.286, 13.5], [6.826, 2.51, 13.509], [3.073, 2.51, 13.532], [1.189, 4.403, 13.548], [1.189, 0.614, 13.548], [1.203, 2.511, 15.498], [1.171, 6.288, 15.515], [4.941, 2.512, 15.514], [4.97, 6.288, 15.495], [3.091, 4.409, 15.47], [3.091, 0.611, 15.47], [6.826, 4.394, 15.458], [6.826, 0.626, 15.458], [3.07, 2.511, 17.442], [3.073, 6.288, 17.434], [6.849, 2.511, 17.44], [6.846, 6.288, 17.437], [1.182, 4.397, 17.431], [1.182, 0.624, 17.431], [4.962, 4.401, 17.446], [4.962, 0.621, 17.446], [1.168, 2.512, 19.38], [1.198, 6.289, 19.36], [4.968, 2.512, 19.36], [4.937, 6.288, 19.376], [3.048, 4.388, 19.411], [3.049, 0.633, 19.412], [6.867, 4.402, 19.422], [6.866, 0.618, 19.422]]}, "structure_relaxed_in_r2scan": {"lattice_angstrom": [[7.553, 0.0, 0.0], [0.0, 7.553, 0.0], [-2.721, 1.258, 32.193]], "species": ["Ir", "Ir", "Ir", "Ir", "Ir", "Ir", "Ir", "Ir", "Ti", "Ti", "Ti", "Ti", "Ir", "Ir", "Ir", "Ir", "C", "C", "C", "C", "C", "C", "C", "C", "C", "C", "C", "C", "C", "C", "C", "C", "C", "C", "C", "C", "C", "C", "C", "C", "C", "C", "C", "C", "C", "C", "C", "C", "C", "C", "C", "C", "C", "C", "C", "C", "C", "C", "C", "C", "C", "C", "C", "C", "C", "C", "C", "C", "C", "C", "C", "C", "C", "C", "C", "C", "C", "C", "C", "C", "C", "C", "C", "C", "C", "C", "C", "C", "C", "C", "C", "C", "C", "C", "C", "C", "C", "C", "C", "C", "C", "C", "C", "C", "C", "C", "C", "C", "C", "C", "C", "C", "C", "C", "C", "C", "C", "C", "C", "C", "C", "C", "C", "C", "C", "C", "C", "C", "C", "C", "C", "C", "C", "C", "C", "C", "C", "C", "C", "C", "C", "C", "C", "C", "C", "C", "C", "C", "C", "C", "C", "C", "C", "C", "C", "C", "C", "C", "C", "C", "C", "C", "C", "C", "C", "C", "C", "C", "C", "C", "C", "C", "C", "C", "C", "C", "C", "C", "C", "C", "C", "C", "C", "C", "C", "C", "C", "C", "C", "C", "C", "C", "C", "C", "C", "C", "C", "C", "Ir", "Ir", "Ir", "Ir", "Ti", "Ti", "Ti", "Ti", "Ir", "Ir", "Ir", "Ir", "Ir", "Ir", "Ir", "Ir", "Ti", "Ti", "Ti", "Ti", "Ir", "Ir", "Ir", "Ir", "Ir", "Ir", "Ir", "Ir", "Ir", "Ir", "Ir", "Ir", "Ti", "Ti", "Ti", "Ti", "Ir", "Ir", "Ir", "Ir"], "cartesian_positions_angstrom": [[0.1, 3.15, -10.881], [0.1, 6.922, -10.881], [5.77, 5.036, -10.865], [2.023, 5.036, -10.831], [2.009, 1.26, -10.764], [5.763, 1.26, -10.82], [3.882, 3.153, -10.752], [3.882, 6.92, -10.752], [0.156, 5.036, -9.121], [3.892, 5.037, -8.965], [0.09, 1.26, -8.985], [3.921, 1.26, -8.919], [5.839, 3.106, -8.837], [5.839, 6.967, -8.837], [1.914, 3.071, -8.801], [1.914, 7.002, -8.801], [5.993, 5.037, -7.854], [7.556, 2.601, -7.279], [7.556, 7.473, -7.278], [7.387, 5.037, -7.09], [2.962, 7.542, -7.059], [2.963, 2.532, -7.059], [4.661, 2.556, -7.05], [4.661, 7.517, -7.05], [2.836, 5.036, -7.086], [4.89, 5.036, -6.898], [7.559, 1.261, -6.421], [7.535, 3.774, -6.305], [7.536, 6.299, -6.305], [2.625, 1.26, -6.25], [4.973, 1.26, -6.243], [2.615, 3.786, -6.23], [2.616, 6.287, -6.231], [4.951, 6.309, -6.132], [4.952, 3.764, -6.133], [1.285, 1.256, -5.444], [6.287, 1.257, -5.425], [1.275, 6.293, -5.404], [1.273, 3.773, -5.403], [6.283, 6.323, -5.349], [6.283, 3.747, -5.346], [3.787, 1.26, -5.266], [3.77, 6.286, -5.223], [3.77, 3.786, -5.224], [1.262, 2.513, -4.502], [1.262, -0.001, -4.501], [1.264, 5.033, -4.49], [6.299, 2.506, -4.475], [6.299, 0.009, -4.474], [6.296, 5.036, -4.464], [3.772, 2.516, -4.4], [3.772, 0.004, -4.4], [3.771, 5.036, -4.384], [0.0, 0.0, -3.561], [0.0, 2.518, -3.561], [0.0, 5.036, -3.561], [2.518, 0.0, -3.561], [2.518, 2.518, -3.561], [2.518, 5.036, -3.561], [5.036, 0.0, -3.561], [5.036, 2.518, -3.561], [5.036, 5.036, -3.561], [0.0, 1.259, -2.67], [0.0, 3.777, -2.67], [0.0, 6.294, -2.67], [2.518, 1.259, -2.67], [2.518, 3.777, -2.67], [2.518, 6.294, -2.67], [5.036, 1.259, -2.67], [5.036, 3.777, -2.67], [5.036, 6.294, -2.67], [1.259, 6.294, -1.78], [1.259, 1.259, -1.78], [1.259, 3.777, -1.78], [3.777, 6.294, -1.78], [3.777, 1.259, -1.78], [3.777, 3.777, -1.78], [6.294, 6.294, -1.78], [6.294, 1.259, -1.78], [6.294, 3.777, -1.78], [1.259, 7.553, -0.89], [1.259, 2.518, -0.89], [1.259, 5.036, -0.89], [3.777, 7.553, -0.89], [3.777, 2.518, -0.89], [3.777, 5.036, -0.89], [6.294, 7.553, -0.89], [6.294, 2.518, -0.89], [6.294, 5.036, -0.89], [2.518, 5.036, 0.0], [2.518, 0.0, 0.0], [2.518, 2.518, 0.0], [5.036, 5.036, 0.0], [5.036, 0.0, 0.0], [5.036, 2.518, 0.0], [7.553, 5.036, 0.0], [7.553, 0.0, 0.0], [7.553, 2.518, 0.0], [2.518, 6.294, 0.89], [2.518, 1.259, 0.89], [2.518, 3.777, 0.89], [5.036, 6.294, 0.89], [5.036, 1.259, 0.89], [5.036, 3.777, 0.89], [7.553, 6.294, 0.89], [7.553, 1.259, 0.89], [7.553, 3.777, 0.89], [3.777, 3.777, 1.78], [3.777, 6.294, 1.78], [3.777, 1.259, 1.78], [6.294, 3.777, 1.78], [6.294, 6.294, 1.78], [6.294, 1.259, 1.78], [1.259, 3.777, 1.78], [1.259, 6.294, 1.78], [1.259, 1.259, 1.78], [3.777, 5.036, 2.67], [3.777, 7.553, 2.67], [3.777, 2.518, 2.67], [6.294, 5.036, 2.67], [6.294, 7.553, 2.67], [6.294, 2.518, 2.67], [1.259, 5.036, 2.67], [1.259, 7.553, 2.67], [1.259, 2.518, 2.67], [5.036, 2.518, 3.561], [5.036, 5.036, 3.561], [5.036, 0.0, 3.561], [7.553, 2.518, 3.561], [7.553, 5.036, 3.561], [7.553, 0.0, 3.561], [2.518, 2.518, 3.561], [2.518, 5.036, 3.561], [2.518, 0.0, 3.561], [0.004, 1.256, 4.451], [2.513, 1.256, 4.451], [2.508, 3.779, 4.452], [0.007, 6.294, 4.45], [5.037, 3.779, 4.45], [5.038, 6.294, 4.448], [2.509, 6.294, 4.452], [5.033, 1.256, 4.45], [0.005, 3.78, 4.451], [3.761, 1.255, 5.333], [3.765, 6.293, 5.326], [6.309, 1.251, 5.332], [6.313, 3.784, 5.335], [3.761, 3.782, 5.326], [6.314, 6.294, 5.332], [1.252, 6.299, 5.363], [1.255, 1.254, 5.359], [1.252, 3.778, 5.365], [3.762, 2.521, 6.2], [6.313, 2.517, 6.203], [3.766, 7.541, 6.213], [6.311, 7.543, 6.225], [3.762, 5.045, 6.213], [6.315, 5.047, 6.226], [1.253, 2.514, 6.258], [1.25, 7.547, 6.273], [1.253, 5.047, 6.268], [5.043, 2.518, 7.026], [5.04, 7.549, 7.056], [5.04, 5.039, 7.05], [2.517, 2.518, 7.135], [2.513, 5.054, 7.154], [2.516, 7.537, 7.152], [7.544, 2.521, 7.164], [-0.007, -0.004, 7.191], [7.552, 5.036, 7.189], [5.041, 3.768, 7.874], [5.042, 1.269, 7.876], [5.028, 6.292, 7.921], [2.533, 1.228, 8.017], [2.537, 3.807, 8.016], [7.536, 3.773, 8.086], [7.538, 1.265, 8.08], [2.532, 6.296, 8.108], [7.521, 6.292, 8.127], [3.866, 3.791, 8.794], [3.864, 1.244, 8.793], [6.19, 3.768, 8.893], [6.194, 1.267, 8.892], [3.848, 6.296, 8.91], [6.183, 6.295, 8.92], [1.284, 3.781, 8.979], [1.282, 1.256, 8.98], [1.253, 6.294, 9.098], [3.945, 2.517, 9.559], [5.952, 2.516, 9.745], [4.158, 4.998, 9.714], [4.158, 0.039, 9.715], [5.846, 5.021, 9.724], [5.846, 0.015, 9.725], [1.437, 2.518, 9.763], [1.261, 4.952, 9.953], [1.261, 0.082, 9.953], [2.836, 2.518, 10.517], [6.905, 4.485, 11.467], [6.906, 0.55, 11.467], [2.982, 0.589, 11.505], [2.983, 4.446, 11.505], [4.899, 6.294, 11.588], [1.178, 6.294, 11.656], [4.927, 2.517, 11.639], [1.114, 2.517, 11.791], [4.938, 0.634, 13.421], [4.938, 4.401, 13.421], [3.057, 6.294, 13.489], [6.811, 6.294, 13.433], [6.798, 2.517, 13.498], [3.05, 2.518, 13.535], [1.167, 4.404, 13.55], [1.167, 0.631, 13.55], [1.166, 2.518, 15.492], [1.154, 6.294, 15.507], [4.936, 2.517, 15.496], [4.946, 6.294, 15.503], [3.07, 4.419, 15.474], [3.07, 0.616, 15.474], [6.809, 4.42, 15.458], [6.809, 0.615, 15.458], [3.052, 2.518, 17.428], [3.048, 6.294, 17.434], [6.825, 2.518, 17.422], [6.828, 6.294, 17.439], [1.158, 4.404, 17.423], [1.158, 0.631, 17.423], [4.942, 4.408, 17.438], [4.942, 0.627, 17.438], [1.154, 2.518, 19.359], [1.164, 6.294, 19.366], [4.946, 2.518, 19.354], [4.934, 6.294, 19.37], [3.029, 4.393, 19.388], [3.029, 0.642, 19.388], [6.844, 4.392, 19.403], [6.844, 0.644, 19.403]]}}, {"contact_face": "(100)", "contact_strains_percent": [3.4, 3.4], "area_angstrom2": 31.7, "formula": "C105Ir20Ti8", "electron_barrier_eV": 4.58, "hole_barrier_eV": 0.72, "interface_energy_J_per_m2": 4.0, "k_mesh": [6, 6, 1], "largest_force_eV_per_angstrom": 0.222, "relaxation_settled": true, "thickest_mixed_layer_angstrom": 0.0, "contact_atoms": 28, "contact_atoms_over_3.6_angstrom_from_the_semiconductors": 18, "structure_from_the_learned_potential": {"lattice_angstrom": [[2.518, 5.035, 0.0], [-5.035, 2.518, 0.0], [0.579, -2.715, 32.397]], "species": ["Ir", "Ir", "Ir", "Ir", "Ti", "Ti", "Ir", "Ir", "C", "C", "C", "C", "C", "C", "C", "C", "C", "C", "C", "C", "C", "C", "C", "C", "C", "C", "C", "C", "C", "C", "C", "C", "C", "C", "C", "C", "C", "C", "C", "C", "C", "C", "C", "C", "C", "C", "C", "C", "C", "C", "C", "C", "C", "C", "C", "C", "C", "C", "C", "C", "C", "C", "C", "C", "C", "C", "C", "C", "C", "C", "C", "C", "C", "C", "C", "C", "C", "C", "C", "C", "C", "C", "C", "C", "C", "C", "C", "C", "C", "C", "C", "C", "C", "C", "C", "C", "C", "C", "C", "C", "C", "C", "C", "C", "C", "C", "C", "C", "C", "C", "C", "C", "C", "Ir", "Ir", "Ti", "Ti", "Ir", "Ir", "Ir", "Ir", "Ti", "Ti", "Ir", "Ir", "Ir", "Ir", "Ir", "Ir", "Ti", "Ti", "Ir", "Ir"], "cartesian_positions_angstrom": [[-0.981, 4.199, -12.464], [1.443, 2.931, -12.426], [-2.25, 1.729, -12.384], [0.206, 0.451, -12.363], [-1.672, 6.08, -10.769], [-0.412, 2.368, -10.572], [-2.84, 3.629, -10.559], [0.843, 4.768, -10.509], [-1.327, 3.794, -9.009], [-0.85, 1.197, -8.856], [-4.081, 3.777, -8.854], [1.713, 3.808, -8.801], [-1.691, 6.303, -8.762], [-1.216, 2.524, -8.1], [-1.312, 5.018, -8.054], [-3.768, 5.036, -8.016], [-3.857, 2.519, -7.983], [1.37, 5.047, -7.962], [-2.528, 2.498, -7.187], [0.009, 5.049, -7.172], [0.01, 2.568, -7.125], [-2.529, 4.974, -7.087], [-5.019, 2.535, -7.006], [0.003, 6.296, -6.264], [0.001, 3.796, -6.247], [-2.526, 3.746, -6.236], [-2.512, 6.28, -6.194], [0.002, 1.283, -6.193], [-1.26, 3.773, -5.358], [-1.264, 1.28, -5.334], [-1.25, 6.279, -5.333], [1.259, 3.775, -5.333], [-3.775, 3.777, -5.323], [-3.776, 2.513, -4.447], [-1.256, 5.021, -4.453], [1.257, 5.039, -4.452], [-1.26, 2.531, -4.447], [-3.777, 5.037, -4.442], [0.0, 5.036, -3.561], [-2.518, 2.518, -3.561], [-2.518, 5.036, -3.561], [0.0, 0.0, -3.561], [0.0, 2.518, -3.561], [0.0, 6.294, -2.67], [-2.518, 3.777, -2.67], [-2.518, 6.294, -2.67], [0.0, 1.259, -2.67], [0.0, 3.777, -2.67], [1.259, 3.777, -1.78], [-1.259, 1.259, -1.78], [-1.259, 3.777, -1.78], [-1.259, 6.294, -1.78], [-3.777, 3.777, -1.78], [1.259, 5.036, -0.89], [-1.259, 2.518, -0.89], [-1.259, 5.036, -0.89], [-3.777, 2.518, -0.89], [1.259, 2.518, -0.89], [-2.518, 5.036, 0.0], [0.0, 0.0, 0.0], [0.0, 2.518, 0.0], [0.0, 5.036, 0.0], [-2.518, 2.518, 0.0], [-2.518, 6.294, 0.89], [0.0, 1.259, 0.89], [0.0, 3.777, 0.89], [-2.518, 1.259, 0.89], [-2.518, 3.777, 0.89], [-1.259, 3.777, 1.78], [-1.259, 6.294, 1.78], [-3.777, 3.777, 1.78], [1.259, 3.777, 1.78], [-1.259, 1.259, 1.78], [-1.259, 5.036, 2.67], [-3.777, 2.518, 2.67], [1.259, 2.518, 2.67], [1.259, 5.036, 2.67], [-1.259, 2.518, 2.67], [0.0, 2.518, 3.561], [0.0, 5.036, 3.561], [-2.518, 2.518, 3.561], [-2.518, 5.036, 3.561], [0.0, 0.0, 3.561], [0.001, 1.26, 4.447], [-2.511, 3.776, 4.449], [-0.005, 6.293, 4.453], [-2.524, 6.292, 4.45], [0.005, 3.778, 4.452], [-3.774, 3.777, 5.33], [-1.26, 1.256, 5.335], [-1.246, 3.783, 5.34], [1.261, 3.778, 5.348], [-1.276, 6.288, 5.343], [-1.24, 2.519, 6.196], [-3.8, 2.519, 6.201], [-3.749, 5.034, 6.237], [1.24, 5.034, 6.248], [-1.254, 5.036, 6.268], [-2.53, 2.531, 7.005], [0.062, 2.503, 7.094], [2.464, 5.042, 7.128], [-0.011, 5.042, 7.176], [-2.497, 5.024, 7.184], [-2.524, 1.371, 7.964], [-2.513, 3.692, 7.986], [-0.002, 1.263, 8.02], [0.021, 3.722, 8.059], [-2.52, 6.335, 8.101], [-1.263, 3.339, 8.766], [-1.29, 1.709, 8.808], [-3.776, 3.465, 8.855], [-1.194, 6.694, 8.862], [1.244, 3.708, 9.013], [0.267, 5.878, 10.518], [-3.628, 4.708, 10.564], [-2.375, 7.13, 10.572], [-1.043, 3.372, 10.775], [-2.971, 2.721, 12.366], [-1.724, 5.303, 12.396], [-0.411, 1.436, 12.42], [0.835, 4.051, 12.47], [-1.098, 3.36, 14.308], [-2.309, 7.181, 14.391], [0.182, 5.92, 14.336], [-3.587, 4.623, 14.306], [-1.691, 5.258, 16.19], [-0.444, 1.514, 16.21], [0.802, 4.01, 16.188], [-2.942, 2.764, 16.215], [-1.073, 3.415, 18.09], [-2.342, 7.138, 18.009], [0.175, 5.896, 18.098], [-3.572, 4.659, 18.07]]}, "structure_relaxed_in_r2scan": {"lattice_angstrom": [[2.518, 5.035, 0.0], [-5.035, 2.518, 0.0], [1.194, -2.466, 32.249]], "species": ["Ir", "Ir", "Ir", "Ir", "Ti", "Ti", "Ir", "Ir", "C", "C", "C", "C", "C", "C", "C", "C", "C", "C", "C", "C", "C", "C", "C", "C", "C", "C", "C", "C", "C", "C", "C", "C", "C", "C", "C", "C", "C", "C", "C", "C", "C", "C", "C", "C", "C", "C", "C", "C", "C", "C", "C", "C", "C", "C", "C", "C", "C", "C", "C", "C", "C", "C", "C", "C", "C", "C", "C", "C", "C", "C", "C", "C", "C", "C", "C", "C", "C", "C", "C", "C", "C", "C", "C", "C", "C", "C", "C", "C", "C", "C", "C", "C", "C", "C", "C", "C", "C", "C", "C", "C", "C", "C", "C", "C", "C", "C", "C", "C", "C", "C", "C", "C", "C", "Ir", "Ir", "Ti", "Ti", "Ir", "Ir", "Ir", "Ir", "Ti", "Ti", "Ir", "Ir", "Ir", "Ir", "Ir", "Ir", "Ti", "Ti", "Ir", "Ir"], "cartesian_positions_angstrom": [[-1.254, 3.774, -12.467], [1.262, 2.517, -12.376], [-2.514, 1.257, -12.332], [0.004, -0.001, -12.331], [-1.906, 5.62, -10.683], [-0.601, 1.927, -10.681], [-3.045, 3.218, -10.515], [0.529, 4.338, -10.514], [-1.261, 3.776, -9.059], [-0.883, 1.218, -8.811], [-4.139, 3.775, -8.825], [1.626, 3.779, -8.824], [-1.656, 6.336, -8.811], [-1.217, 2.534, -8.087], [-1.306, 5.023, -8.089], [-3.778, 5.036, -8.02], [-3.876, 2.527, -7.976], [1.357, 5.026, -7.974], [-2.529, 2.51, -7.185], [0.007, 5.04, -7.186], [0.007, 2.575, -7.116], [-2.527, 4.979, -7.118], [-5.035, 2.518, -7.003], [-0.001, 6.293, -6.278], [-0.001, 3.8, -6.241], [-2.516, 3.756, -6.242], [-2.515, 6.272, -6.199], [-0.001, 1.28, -6.199], [-1.259, 3.775, -5.346], [-1.267, 1.271, -5.345], [-1.251, 6.283, -5.344], [1.258, 3.774, -5.334], [-3.774, 3.78, -5.332], [-3.774, 2.515, -4.452], [-1.256, 5.033, -4.453], [1.257, 5.038, -4.453], [-1.264, 2.52, -4.451], [-3.776, 5.038, -4.444], [0.0, 5.036, -3.561], [-2.518, 2.518, -3.561], [-2.518, 5.036, -3.561], [0.0, 0.0, -3.561], [0.0, 2.518, -3.561], [0.0, 6.294, -2.67], [-2.518, 3.777, -2.67], [-2.518, 6.294, -2.67], [0.0, 1.259, -2.67], [0.0, 3.777, -2.67], [1.259, 3.777, -1.78], [-1.259, 1.259, -1.78], [-1.259, 3.777, -1.78], [-1.259, 6.294, -1.78], [-3.777, 3.777, -1.78], [1.259, 5.036, -0.89], [-1.259, 2.518, -0.89], [-1.259, 5.036, -0.89], [-3.777, 2.518, -0.89], [1.259, 2.518, -0.89], [-2.518, 5.036, 0.0], [0.0, 0.0, 0.0], [0.0, 2.518, 0.0], [0.0, 5.036, 0.0], [-2.518, 2.518, 0.0], [-2.518, 6.294, 0.89], [0.0, 1.259, 0.89], [0.0, 3.777, 0.89], [-2.518, 1.259, 0.89], [-2.518, 3.777, 0.89], [-1.259, 3.777, 1.78], [-1.259, 6.294, 1.78], [-3.777, 3.777, 1.78], [1.259, 3.777, 1.78], [-1.259, 1.259, 1.78], [-1.259, 5.036, 2.67], [-3.777, 2.518, 2.67], [1.259, 2.518, 2.67], [1.259, 5.036, 2.67], [-1.259, 2.518, 2.67], [0.0, 2.518, 3.561], [0.0, 5.036, 3.561], [-2.518, 2.518, 3.561], [-2.518, 5.036, 3.561], [0.0, 0.0, 3.561], [-0.006, 1.259, 4.444], [-2.518, 3.778, 4.452], [-0.008, 6.292, 4.452], [-2.528, 6.289, 4.451], [-0.002, 3.78, 4.452], [-3.782, 3.78, 5.33], [-1.26, 1.256, 5.332], [-1.25, 3.784, 5.345], [1.255, 3.779, 5.347], [-1.277, 6.289, 5.343], [-1.241, 2.518, 6.2], [-3.804, 2.518, 6.2], [-3.756, 5.037, 6.241], [1.234, 5.035, 6.245], [-1.265, 5.037, 6.276], [-2.524, 2.523, 7.004], [0.059, 2.512, 7.115], [2.459, 5.046, 7.123], [-0.01, 5.046, 7.185], [-2.512, 5.025, 7.19], [-2.513, 1.36, 7.972], [-2.531, 3.681, 7.98], [-0.008, 1.263, 8.02], [0.008, 3.733, 8.086], [-2.535, 6.338, 8.093], [-1.3, 3.372, 8.804], [-1.267, 1.642, 8.82], [-3.782, 3.428, 8.827], [-1.216, 6.671, 8.821], [1.249, 3.771, 9.061], [0.642, 5.608, 10.516], [-3.276, 4.551, 10.517], [-1.982, 6.994, 10.668], [-0.631, 3.17, 10.699], [-2.574, 2.56, 12.338], [-1.325, 5.085, 12.332], [-0.053, 1.3, 12.38], [1.203, 3.832, 12.471], [-0.702, 3.184, 14.293], [-1.928, 6.982, 14.294], [0.564, 5.731, 14.262], [-3.207, 4.435, 14.264], [-1.318, 5.084, 16.115], [-0.062, 1.308, 16.135], [1.199, 3.826, 16.119], [-2.577, 2.567, 16.133], [-0.694, 3.212, 17.961], [-1.949, 6.958, 17.96], [0.552, 5.711, 17.986], [-3.191, 4.459, 17.984]]}}], "notes_on_the_results": {"notes": ["the search could add or remove atoms at the chemical potentials given, as if from a reservoir, and the interface energy includes what that gained; had the two crystals been their only source, with pure elements left over, the same cells would give 4.52 J/m², or less if those elements reacted in turn"]}, "run_times": ["structure search with the learned potential PET-MAD, 2 runs (133 to 238 atoms): 955 to 1,762 s each on 16 vCPUs (AMD EPYC).", "r²SCAN relaxation in our DFT code, 2 runs (133 to 238 atoms): 169 to 509 s each on 16 vCPUs (AMD EPYC).", "r²SCAN single point in our DFT code (238 atoms): 1,690 s on 16 vCPUs (Intel Xeon).", "r²SCAN single point in our DFT code (133 atoms): 151 s on 16 vCPUs (Intel Xeon)."]}